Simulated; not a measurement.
{"formula": "Ag10Ge4O13", "space_group": "P-1", "property": "electric field gradients and quadrupole couplings", "method": {"name": "r²SCAN", "program": "dft", "known_error": "In our tests on 74 crystals, 83 quadrupole couplings of various elements lay typically 10% from the measured ones, and within 25% four times in five, though small ones can be far off."}, "notes": ["The gradients are for atoms at rest. Vzz is the tensor's principal value of largest size. A coupling is the size of eQVzz/h, for the isotope's tabulated quadrupole moment Q (Stone, IAEA, INDC(NDS)-0833, 2021). A site's number counts its element's sites in the structure's order.", "The remaining notes are on the crystal's structure and ground state.", "r²SCAN puts Cu's and Ag's filled d levels too high, so such a compound's gap is typically 0.8 to 1.5 eV too narrow, and can close."], "caution": "Some of these results are doubtful; see the notes after them.", "structure": {"cell": {"a": 8.205, "b": 9.31, "c": 11.543, "alpha": 111.75, "beta": 97.93, "gamma": 102.54}, "sites": [["Ag", "2i", 0.0069, 0.1947, 0.0745], ["Ag", "2i", 0.1257, 0.5988, 0.1309], ["Ag", "2i", 0.1549, 0.4006, 0.4284], ["Ag", "2i", 0.1782, 0.7094, 0.4146], ["Ag", "2i", 0.2189, 0.1582, 0.56], ["Ag", "2i", 0.299, 0.0715, 0.06], ["Ag", "2i", 0.3221, 0.3658, 0.9308], ["Ag", "2i", 0.388, 0.7723, 0.0418], ["Ag", "2i", 0.4263, 0.2672, 0.407], ["Ag", "2i", 0.4316, 0.8637, 0.3216], ["Ge", "2i", 0.0773, 0.964, 0.2512], ["Ge", "2i", 0.2098, 0.5667, 0.7475], ["Ge", "2i", 0.2604, 0.9077, 0.7306], ["Ge", "2i", 0.4418, 0.509, 0.2515], ["O", "2i", 0.0099, 0.7809, 0.1161], ["O", "2i", 0.1082, 0.3853, 0.6145], ["O", "2i", 0.1066, 0.9995, 0.6902], ["O", "2i", 0.1295, 0.7193, 0.7199], ["O", "2i", 0.1739, 0.5758, 0.8945], ["O", "2i", 0.1813, 0.1302, 0.2222], ["O", "2i", 0.2113, 0.9568, 0.3796], ["O", "2i", 0.262, 0.418, 0.1212], ["O", "2i", 0.3747, 0.8795, 0.6139], ["O", "2i", 0.3848, 0.5571, 0.3983], ["O", "2i", 0.3889, 0.0154, 0.8871], ["O", "2i", 0.4248, 0.3206, 0.7572], ["O", "2i", 0.436, 0.6324, 0.761]], "relaxed_in": "r²SCAN", "starting_structure": "a calculated one from the Materials Cloud three-dimensional crystals database, as copied in the data set Massive Atomic Diversity"}, "values": {"sites": {"Ag1": {"Vzz_1e21_V_per_m2": -8.23, "asymmetry": 0.57}, "Ag2": {"Vzz_1e21_V_per_m2": -13.4, "asymmetry": 0.57}, "Ag3": {"Vzz_1e21_V_per_m2": 11.7, "asymmetry": 0.64}, "Ag4": {"Vzz_1e21_V_per_m2": 8.2, "asymmetry": 0.95}, "Ag5": {"Vzz_1e21_V_per_m2": -10.6, "asymmetry": 0.62}, "Ag6": {"Vzz_1e21_V_per_m2": -14.5, "asymmetry": 0.18}, "Ag7": {"Vzz_1e21_V_per_m2": -12.4, "asymmetry": 0.28}, "Ag8": {"Vzz_1e21_V_per_m2": -15.1, "asymmetry": 0.17}, "Ag9": {"Vzz_1e21_V_per_m2": 9.22, "asymmetry": 0.35}, "Ag10": {"Vzz_1e21_V_per_m2": 15.4, "asymmetry": 0.28}, "Ge1": {"Vzz_1e21_V_per_m2": 5.73, "asymmetry": 0.55, "isotope": "73Ge", "quadrupole_coupling_size_MHz": 27.1, "highest_NQR_line_MHz": 4.41}, "Ge2": {"Vzz_1e21_V_per_m2": -8.38, "asymmetry": 0.67, "isotope": "73Ge", "quadrupole_coupling_size_MHz": 39.7, "highest_NQR_line_MHz": 6.37}, "Ge3": {"Vzz_1e21_V_per_m2": -7.54, "asymmetry": 0.83, "isotope": "73Ge", "quadrupole_coupling_size_MHz": 35.7, "highest_NQR_line_MHz": 5.6}, "Ge4": {"Vzz_1e21_V_per_m2": 6.22, "asymmetry": 0.42, "isotope": "73Ge", "quadrupole_coupling_size_MHz": 29.5, "highest_NQR_line_MHz": 4.84}, "O1": {"Vzz_1e21_V_per_m2": 6.87, "asymmetry": 0.95, "Vzz_axis": "towards a neighbouring Ge", "isotope": "17O", "quadrupole_coupling_size_MHz": 4.25, "highest_NQR_line_MHz": 1.13}, "O2": {"Vzz_1e21_V_per_m2": 8.08, "asymmetry": 0.48, "Vzz_axis": "towards a neighbouring Ge", "isotope": "17O", "quadrupole_coupling_size_MHz": 5.0, "highest_NQR_line_MHz": 1.44}, "O3": {"Vzz_1e21_V_per_m2": 10.5, "asymmetry": 0.72, "Vzz_axis": "at 23° to its shortest bond (to Ge)", "isotope": "17O", "quadrupole_coupling_size_MHz": 6.53, "highest_NQR_line_MHz": 1.81}, "O4": {"Vzz_1e21_V_per_m2": 9.15, "asymmetry": 0.82, "Vzz_axis": "at 26° to its shortest bond (to Ge)", "isotope": "17O", "quadrupole_coupling_size_MHz": 5.66, "highest_NQR_line_MHz": 1.54}, "O5": {"Vzz_1e21_V_per_m2": 7.92, "asymmetry": 0.71, "Vzz_axis": "towards a neighbouring Ge", "isotope": "17O", "quadrupole_coupling_size_MHz": 4.9, "highest_NQR_line_MHz": 1.36}, "O6": {"Vzz_1e21_V_per_m2": 6.4, "asymmetry": 0.71, "Vzz_axis": "at 14° to its shortest bond (to Ge)", "isotope": "17O", "quadrupole_coupling_size_MHz": 3.96, "highest_NQR_line_MHz": 1.1}, "O7": {"Vzz_1e21_V_per_m2": -7.26, "asymmetry": 0.75, "Vzz_axis": "at 89° to its shortest bond (to Ge)", "isotope": "17O", "quadrupole_coupling_size_MHz": 4.5, "highest_NQR_line_MHz": 1.24}, "O8": {"Vzz_1e21_V_per_m2": 6.3, "asymmetry": 0.59, "Vzz_axis": "towards a neighbouring Ge", "isotope": "17O", "quadrupole_coupling_size_MHz": 3.9, "highest_NQR_line_MHz": 1.1}, "O9": {"Vzz_1e21_V_per_m2": 8.24, "asymmetry": 0.41, "Vzz_axis": "towards a neighbouring Ge", "isotope": "17O", "quadrupole_coupling_size_MHz": 5.1, "highest_NQR_line_MHz": 1.48}, "O10": {"Vzz_1e21_V_per_m2": 7.67, "asymmetry": 0.41, "Vzz_axis": "towards a neighbouring Ge", "isotope": "17O", "quadrupole_coupling_size_MHz": 4.75, "highest_NQR_line_MHz": 1.38}, "O11": {"Vzz_1e21_V_per_m2": 8.66, "asymmetry": 0.9, "Vzz_axis": "towards a neighbouring Ge", "isotope": "17O", "quadrupole_coupling_size_MHz": 5.36, "highest_NQR_line_MHz": 1.44}, "O12": {"Vzz_1e21_V_per_m2": -6.1, "asymmetry": 0.93, "Vzz_axis": "at 86° to its shortest bond (to Ge)", "isotope": "17O", "quadrupole_coupling_size_MHz": 3.78, "highest_NQR_line_MHz": 1.01}, "O13": {"Vzz_1e21_V_per_m2": 9.64, "asymmetry": 0.83, "Vzz_axis": "at 28° to its shortest bond (to Ge)", "isotope": "17O", "quadrupole_coupling_size_MHz": 5.97, "highest_NQR_line_MHz": 1.62}}}, "ground_state": {"method": "r²SCAN", "program": "dft", "energy_above_hull_meV_per_atom": 22, "magnetic_order": "none"}, "notes_on_the_results": {"notes": ["By Löwdin's projections, O13's p orbital along the axis of Vzz holds 1.52 electrons, and the two across it 1.78 each on average; O3's p orbital along the axis of Vzz holds 1.51 electrons, and the two across it 1.79 each on average; O4's p orbital along the axis of Vzz holds 1.52 electrons, and the two across it 1.78 each on average. These counts move charge from anions to cations, so they compare only between sites with like neighbours, and to about 0.03 electron. In our tests such counts followed large changes of a gradient, but not always those of about 10%.", "Where the asymmetry is near 1, Vzz's sign and axis say little."]}, "run_times": {"this_property": ["r²SCAN single point with electric field gradients (54 atoms, 60 k-points): 43 s on 16 vCPUs (AMD EPYC).", "r²SCAN single point (54 atoms, 60 k-points): 99 s on 16 vCPUs (AMD EPYC).", "Together these used 38 vCPU-minutes."]}}